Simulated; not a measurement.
{"formula": "Ba4PbSe5", "space_group": "I4", "property": "Bader charges", "method": {"name": "r²SCAN+rVV10, with Bader's analysis of the density", "program": "our DFT code", "known_error": "In our tests on over 100 crystals, our DFT code's and VASP's mean charges of an element differed by 0.01 e in the median, and by about 0.3 e at most, in perchlorates, where our DFT code's match a calculation with all the electrons."}, "notes": ["Sites are numbered by element in the order of the structure's list, and are given only where an element's atoms differ by 0.05 e or more.", "A Bader charge is not an oxidation state: in a salt it's usually smaller, and in an alloy it also counts how the atoms share the space.", "Our own script averages the atoms' charges, and gives any maximum of the density on a bond between two like atoms of a non-metal or metalloid to those atoms.", "The values leave out spin–orbit coupling.", "The remaining notes are on the crystal's structure and ground state.", "The gap in r²SCAN+rVV10 is typically 20 to 30% too narrow, by our tests.", "With spin–orbit coupling a gap in r²SCAN+rVV10 is usually too narrow, so it needn't be nearer the real one than the gap without."], "structure": {"cell": {"a": 10.306, "c": 6.564}, "sites": [["Ba", "8c", 0.0999, 0.2988, 0], ["Pb", "2a", 0, 0, 0.4761], ["Se", "2a", 0, 0, 0.0365], ["Se", "8c", 0.0973, 0.2936, 0.4992]], "relaxed_in": "r²SCAN+rVV10", "starting_structure": "a calculated one from the Alexandria database"}, "values": {"mean_charges_e": {"Ba": 1.44, "Pb": 0.92, "Se": -1.33}, "charges_of_unlike_sites_e": {"Se1": -1.24, "Se2": -1.36}, "mean_basin_volumes_Å3": {"Ba": 28.2, "Pb": 29.0, "Se": 41.4}}, "ground_state": {"method": "r²SCAN+rVV10", "program": "our DFT code", "energy_above_hull_meV_per_atom": 10, "magnetic_order": "none"}, "run_times": {"this_property": ["Our DFT code, r²SCAN+rVV10 single point with Bader charges (10 atoms, 108 k-points): 74 s on 4 vCPUs (Intel Xeon)."]}}